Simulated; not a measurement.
{"formula": "Ta4NbRh", "space_group": "Cmmm", "property": "relaxed structure and formation energy", "method": {"name": "r²SCAN", "program": "dft", "known_error": "On alloys and other crystals with few anions or none in our tests, it missed measured formation enthalpies by 0.05 eV per atom and volumes by 1.5% on average. Its competing phases and elements may have used one too. Put on one zero, their energies agreed within 0.13 meV per atom in nine of ten, but about one magnetic run in fifty ended in another state."}, "notes": ["A learned potential took the relaxation's first steps, and DFT finished it. No distortion of lower symmetry was looked for, except any that an order of spins or orbitals brings, so the crystal may be unstable against one.", "The values with spin–orbit coupling rest on a further run, with no atom moved. All the others leave it out.", "The hull is built from a list of measured and predicted phases of these elements, in the same method. Most of those were relaxed by a learned potential and then loosely by DFT, which in a few left the potential's cell as it was.", "In our tests the cohesive energies of 22 transition metals missed by 0.4 eV per atom on average, and a compound carries its elements' errors in proportion.", "The states at the Fermi level are averaged over about 0.1 eV.", "A label such as Ta1 counts that element's sites, in the structure's order.", "The formation energy is relative to bcc Ta, bcc Nb and fcc Rh.", "Our list of phases has no other structure of this formula, so none was compared."], "values": {"formation_energy_eV_per_atom": -0.244, "energy_above_hull_meV_per_atom": 9, "cohesive_energy_eV_per_atom": 7.53, "band_gap_eV": 0.0, "states_at_fermi_level_per_eV_per_atom": 0.53, "unenhanced_sommerfeld_coefficient_mJ_per_K2_per_mol_of_atoms": 1.25, "density_g_per_cm3": 14.86, "volume_Å3_per_atom": 17.13, "magnetic_order": "none", "formation_energy_with_spin_orbit_eV_per_atom": -0.25, "band_gap_with_spin_orbit_eV": 0.0, "states_at_fermi_level_with_spin_orbit_per_eV_per_atom": 0.51, "dimensions_of_bonding": 3, "is_polar": false, "nearest_neighbours_Å": {"Ta–Nb": 2.79, "Ta–Rh": 2.79}, "neighbours": {"Ta1": "3 Nb (2 at 2.80 and 1 at 3.32 Å), 2 Rh at 2.80 Å and 9 Ta (4 at 2.83 to 2.85 and 5 at 3.22 to 3.26 Å)", "Ta2": "3 Rh (2 at 2.79 and 1 at 3.34 Å), 2 Nb at 2.79 Å and 9 Ta (4 at 2.85 to 2.86 and 5 at 3.21 to 3.22 Å)", "Nb": "10 Ta (4 at 2.79, 4 at 2.80 and 2 at 3.32 Å) and 4 Rh at 3.22 Å", "Rh": "10 Ta (4 at 2.79, 4 at 2.80 and 2 at 3.34 Å) and 4 Nb at 3.22 Å"}, "lowest_mixture_of_other_formulas": [{"formula": "Ta3Rh", "space_group": "Pm-3n", "share_of_atoms": 0.364, "formation_energy_eV_per_atom": -0.364, "structure_is_by_analogy": true}, {"formula": "Ta6NbRh", "space_group": "Amm2", "share_of_atoms": 0.364, "formation_energy_eV_per_atom": -0.191, "structure_is_from": "Alexandria"}, {"formula": "Ta4Nb4Rh", "space_group": "I4/mmm", "share_of_atoms": 0.273, "formation_energy_eV_per_atom": -0.186, "structure_is_from": "Alexandria"}], "energy_above_that_mixture_meV_per_atom": 9}, "structure": {"cell": {"a": 4.555, "b": 9.889, "c": 4.564}, "sites": [["Ta", "4i", 0, 0.3353, 0], ["Ta", "4j", 0, 0.1622, 0.5], ["Nb", "2a", 0, 0, 0], ["Rh", "2c", 0.5, 0, 0.5]], "relaxed_in": "r²SCAN", "before_relaxation": {"source": "a calculated one from the Alexandria database", "space_group": "Cmmm", "cell": {"a": 4.584, "b": 9.941, "c": 4.593}, "sites": [["Ta", "4i", 0, 0.3352, 0], ["Ta", "4j", 0, 0.1627, 0.5], ["Nb", "2a", 0, 0, 0], ["Rh", "2c", 0.5, 0, 0.5]]}}, "notes_on_the_results": {"notes": ["The relaxed crystal is itself among the listed phases, one from Alexandria.", "No lower state came from starting with parallel or opposed spins."]}, "run_times": {"relaxation_and_ground_state": ["The learned potential PET-MAD, first guess at the structure, which DFT may not use (6 atoms): 19 s on 4 vCPUs (AMD EPYC).", "r²SCAN single point, 9 runs: from 10 s (6 atoms, 320 k-points, light settings) to 42 s (12 atoms, 160 k-points, spin-polarised, light settings) on 4 vCPUs (AMD EPYC), summing to 2.6 min.", "r²SCAN single point, 2 runs (12 atoms, 192 k-points, spin-polarised, light settings): 14 to 15 s each on 16 vCPUs (AMD EPYC).", "r²SCAN relaxation (6 atoms, 420 k-points, 6 steps): 18 s on 4 vCPUs (AMD EPYC).", "r²SCAN single point with band energies (6 atoms, 480 k-points, bands at 382 k-points): 12 s on 16 vCPUs (AMD EPYC).", "r²SCAN single point with density of states (6 atoms, 300 k-points, 2,400-point k-mesh for the density of states): 15 s on 16 vCPUs (AMD EPYC).", "r²SCAN+SOC single point with density of states (6 atoms, 300 k-points, 2,400-point k-mesh for the density of states): 29 s on 16 vCPUs (AMD EPYC).", "Together these used 36 vCPU-minutes."]}}